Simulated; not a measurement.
{"formula": "WMoBeB", "space_group": "Amm2", "property": "Bader charges", "method": {"name": "r²SCAN, with Bader's analysis of the density", "program": "our DFT code", "known_error": "In our tests on over 100 crystals, our DFT code's and VASP's mean charges of an element differed by 0.01 e in the median, and by about 0.3 e at most, in perchlorates, where our DFT code's match a calculation with all the electrons."}, "notes": ["A Bader charge is not an oxidation state: in a salt it's usually smaller, and in an alloy it also counts how the atoms share the space.", "Our own script averages the atoms' charges, and gives any maximum of the density on a bond between two like atoms of a non-metal or metalloid to those atoms.", "Electrons between the atoms, as in an electride, count as an atom's unless the density has a maximum there.", "The values leave out spin–orbit coupling."], "structure": {"cell": {"a": 3.164, "b": 3.171, "c": 8.605}, "sites": [["W", "2a", 0, 0, 0], ["Mo", "2b", 0.5, 0, 0.2961], ["Be", "2a", 0, 0, 0.7116], ["B", "2b", 0.5, 0, 0.5806]], "relaxed_in": "r²SCAN", "starting_structure": "a calculated one from the Alexandria database"}, "values": {"mean_charges_e": {"W": 0.35, "Mo": 0.07, "Be": 1.34, "B": -1.76}, "mean_basin_volumes_Å3": {"W": 14.8, "Mo": 14.9, "Be": 2.4, "B": 11.1}}, "ground_state": {"method": "r²SCAN", "program": "our DFT code", "energy_above_hull_meV_per_atom": 0, "magnetic_order": "none"}, "run_times": {"this_property": ["Our DFT code, r²SCAN single point with Bader charges (4 atoms, 5,040 k-points): 18 s on 4 vCPUs (AMD EPYC)."]}}